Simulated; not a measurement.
{"formula": "SrRuZn3", "space_group": "C2/m", "property": "electric field gradients and quadrupole couplings", "method": {"name": "r²SCAN", "program": "dft", "known_error": "In our tests on 74 crystals, 83 quadrupole couplings of various elements lay typically 10% from the measured ones, and within 25% four times in five, though small ones can be far off."}, "notes": ["The gradients are for atoms at rest. Vzz is the tensor's principal value of largest size. A coupling is the size of eQVzz/h, for the isotope's tabulated quadrupole moment Q (Stone, IAEA, INDC(NDS)-0833, 2021). A site's number counts its element's sites in the structure's order."], "caution": "Some of these results are doubtful; see the notes after them.", "values": {"sites": {"Sr": {"Vzz_1e21_V_per_m2": 5.99, "asymmetry": 0.01, "isotope": "87Sr", "quadrupole_coupling_size_MHz": 44.2, "highest_NQR_line_MHz": 7.36}, "Ru": {"Vzz_1e21_V_per_m2": 3.81, "asymmetry": 0.81, "isotope": "101Ru", "quadrupole_coupling_size_MHz": 42.4, "highest_NQR_line_MHz": 11.6}, "Zn1": {"Vzz_1e21_V_per_m2": -12.4, "asymmetry": 0.16, "Vzz_axis": "towards a neighbouring Ru", "isotope": "67Zn", "quadrupole_coupling_size_MHz": 36.4, "highest_NQR_line_MHz": 10.9}, "Zn2": {"Vzz_1e21_V_per_m2": 10.1, "asymmetry": 0.32, "Vzz_axis": "at 90° to its shortest bond (to Zn)", "isotope": "67Zn", "quadrupole_coupling_size_MHz": 29.8, "highest_NQR_line_MHz": 8.78}, "Zn3": {"Vzz_1e21_V_per_m2": -8.14, "asymmetry": 0.82, "Vzz_axis": "towards a neighbouring Ru", "isotope": "67Zn", "quadrupole_coupling_size_MHz": 24.0, "highest_NQR_line_MHz": 6.54}}}, "structure": {"cell": {"a": 12.256, "b": 6.229, "c": 5.115, "beta": 93.2}, "sites": [["Sr", "4i", 0.1475, 0, 0.4981], ["Ru", "4i", 0.3935, 0, 0.1942], ["Zn", "4e", 0.25, 0.25, 0], ["Zn", "4g", 0, 0.1985, 0], ["Zn", "4i", 0.4008, 0, 0.6829]], "relaxed_in": "r²SCAN", "starting_structure": "a calculated one from the Alexandria database"}, "ground_state": {"method": "r²SCAN", "program": "dft", "energy_above_hull_meV_per_atom": 43, "magnetic_order": "none"}, "notes_on_the_results": {"notes": ["At Sr and Ru, a coarser mesh of k-points may change the gradient by up to a quarter, or by 0.04 × 10²¹ V/m² where it is small.", "Where the asymmetry is near 1, Vzz's sign and axis say little."]}, "run_times": {"this_property": ["r²SCAN single point with electric field gradients, 2 runs (10 atoms): 21 s (1,008 k-points) and 39 s (2,160 k-points) on 16 vCPUs (AMD EPYC)."]}}